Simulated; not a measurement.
{"formula": "BaRh4Sb12", "space_group": "Im-3", "property": "electric field gradients and quadrupole couplings", "method": {"name": "r²SCAN+rVV10", "program": "dft", "known_error": "In our tests on 74 crystals, 83 quadrupole couplings of various elements lay typically 10% from the measured ones, and within 25% four times in five, though small ones can be far off."}, "notes": ["The gradients are for atoms at rest. Vzz is the tensor's principal value of largest size. A coupling is the size of eQVzz/h, for the isotope's tabulated quadrupole moment Q (Stone, IAEA, INDC(NDS)-0833, 2021).", "Spin–orbit coupling is left out, which can move the gradients at and beside Sb. In our tests it moved some heavy elements' by next to nothing, and Bi's in Bi₂Se₃ by over half."], "caution": "Some of these results are doubtful; see the notes after them.", "values": {"sites": {"Ba": {"Vzz_1e21_V_per_m2": 0.0}, "Rh": {"Vzz_1e21_V_per_m2": -1.67, "asymmetry": 0.0}, "Sb": {"Vzz_1e21_V_per_m2": -13.2, "asymmetry": 0.46, "Vzz_axis": "along ⟨100⟩", "isotope": "121Sb", "quadrupole_coupling_size_MHz": 173, "highest_NQR_line_MHz": 49.9}}}, "structure": {"cell": {"a": 9.377}, "sites": [["Ba", "2a", 0, 0, 0], ["Rh", "8c", 0.25, 0.25, 0.25], ["Sb", "24g", 0, 0.1577, 0.3441]], "relaxed_in": "r²SCAN+rVV10", "starting_structure": "a calculated one from the Alexandria database"}, "ground_state": {"method": "r²SCAN+rVV10", "program": "dft", "energy_above_hull_meV_per_atom": 12, "magnetic_order": "none"}, "notes_on_the_results": {"notes": ["By Löwdin's projections, Sb's p orbital along the axis of Vzz holds 1.17 electrons, and the two across it 1.04 each on average. These counts move charge from anions to cations, so they compare only between sites with like neighbours, and to about 0.03 electron. In our tests an imbalance of under 0.2 electron followed the gradient poorly.", "At Rh, a coarser mesh of k-points may change the gradient by up to a quarter, or by 0.04 × 10²¹ V/m² where it is small."]}, "run_times": {"this_property": ["r²SCAN+rVV10 single point with electric field gradients, 2 runs (17 atoms): 14 s (6×6×6 k-mesh) and 26 s (8×8×8 k-mesh) on 16 vCPUs (Intel Xeon).", "r²SCAN+rVV10 single point (17 atoms, 6×6×6 k-mesh): 23 s on 16 vCPUs (Intel Xeon).", "Together these used 17 vCPU-minutes."]}}